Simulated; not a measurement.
{"formula": "La6Co3In", "space_group": "P2_1/m", "property": "orbital make-up of the electronic states", "method": {"name": "r²SCAN, with Löwdin's projections of the states", "program": "our DFT code", "known_error": "In our tests on 61 crystals, our DFT code and VASP agreed within 0.05 eV on a centre and 1 point on a share nine times in ten, but another choice of orbitals often changes a share by 10 to 60% of itself, and typically moves a centre by 0.1 eV, or by 0.3 for an early metal's d and 0.7 for a metal's p."}, "notes": ["Our DFT code projects the states on free atoms' orbitals, made orthogonal by Löwdin's method, and our own script averages over energy, so counts and shares are approximate.", "A shell's centre is the mean energy of the middle 80% of its filled states, over all its element's atoms, and its marks are the means around their 10% and 90% points. Its count includes its share of the bonds, so a formally empty shell has one too.", "Energies are from the Fermi level, and states are counted down to −12 eV, or −17 for La 5d, In 5s and In 5p. A shell may have gaps between its marks, so its centre is a mean and needn't be a level. Weight in a distant band can pull a mark far out, and the centre too.", "Densities of states are of both spins, and are converged to about 5%, except beside narrow peaks and in dips. Those at the Fermi level are averaged over about 0.1 eV, so beside a steep edge they take in its tail.", "The rest of the states lies in shells that aren't named, such as most elements' outer s, or in no orbital, as between the atoms. Most metals' empty p shells aren't projected on, so their neighbours' counts and shares take in part of that weight.", "The d shell of La is wide enough to take in part of the neighbours' states, so its weight in the filled states and at the Fermi level can be too high.", "The f shell of La is empty in the free atom, so its count is mixed in from other states, and its weight in the filled states and at the Fermi level depends much on the projection.", "These states are calculated without spin–orbit coupling, which would split In 5p.", "The remaining notes are on the crystal's structure and ground state.", "r²SCAN puts the magnetic metals Cr, Fe and Co too low in energy beside many of their compounds, so one that has been made can seem unstable, most of all where that element is among its competing phases."], "values": {"filled_shells": {"La 5d": {"electrons_per_atom": 2.3, "centre_eV": -1.59, "lower_mark_eV": -2.9, "upper_mark_eV": -0.3}, "La 4f": {"electrons_per_atom": 0.2, "centre_eV": -1.29, "lower_mark_eV": -2.2, "upper_mark_eV": -0.3}, "Co 3d": {"electrons_per_atom": 8.0, "centre_eV": -1.5, "lower_mark_eV": -2.1, "upper_mark_eV": -1.0}, "In 5s": {"electrons_per_atom": 1.3, "centre_eV": -5.18, "lower_mark_eV": -5.8, "upper_mark_eV": -3.2}, "In 5p": {"electrons_per_atom": 2.1, "centre_eV": -1.07, "lower_mark_eV": -2.8, "upper_mark_eV": -0.2}}, "states_at_the_fermi_level_per_eV_per_atom": 0.73, "mean_states_per_eV_per_atom_in_ranges_from_the_fermi_level": {"−1.5 to 0 eV": 1.53, "−0.3 to 0 eV": 0.79, "0 to 0.3 eV": 0.86, "0 to 1.5 eV": 1.12}, "shares_at_the_fermi_level_percent": {"La 5d": 60, "In 5p": 12, "Co 3d": 9, "La 4f": 6, "the rest": 13}, "states_at_the_fermi_level_per_eV_per_atom_of_its_element": {"La 5d": 0.73, "La 4f": 0.07, "Co 3d": 0.23, "In 5s": 0.032, "In 5p": 0.84}}, "structure": {"cell": {"a": 11.748, "b": 3.955, "c": 12.809, "beta": 106.28}, "sites": [["La", "2e", 0.0171, 0.25, 0.3904], ["La", "2e", 0.1019, 0.25, 0.9391], ["La", "2e", 0.333, 0.25, 0.5301], ["La", "2e", 0.5865, 0.25, 0.9171], ["La", "2e", 0.7111, 0.25, 0.2136], ["La", "2e", 0.8042, 0.25, 0.7484], ["Co", "2e", 0.0251, 0.25, 0.1626], ["Co", "2e", 0.3437, 0.25, 0.9215], ["Co", "2e", 0.8298, 0.25, 0.5177], ["In", "2e", 0.4501, 0.25, 0.3077]], "relaxed_in": "r²SCAN", "starting_structure": "a calculated one from the Alexandria database"}, "ground_state": {"method": "r²SCAN", "program": "our DFT code", "energy_above_hull_meV_per_atom": 151, "magnetic_order": "none"}, "notes_on_the_results": {"notes": ["Within 1.5 eV of the Fermi level the density of states, per eV and atom and averaged over about 0.1 eV, is highest (3.68) at −1.30 eV. It stays above half of that from −1.93 to −1.07 eV, which reaches beyond those 1.5 eV. Within 1.5 eV of the Fermi level it is lowest (0.71) at −0.70 eV."]}, "run_times": {"this_property": ["Our DFT code, r²SCAN single point with density of states (20 atoms, 108 k-points, 612-point k-mesh for the density of states): 4.5 min on 16 vCPUs (Intel Xeon)."]}}